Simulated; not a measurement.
{"formula": "Li2VBr4", "space_group": "Cmmm", "property": "magnetic ordering temperature, exchange couplings and magnons", "method": {"name": "r²SCAN+U (U = 1 eV on V) fit to collinear orders' energies, with a classical Monte Carlo", "program": "The DFT code and UppASD 6.0.2", "known_error": "On oxides and fluorides with a U it was mostly too low, and came within a quarter of the measured ordering temperature for 7 of 9 in our first test but only 1 of 11 in a second, where it gave 0.1 to 2 times the measured one, and it was far too high for a ferromagnetic iodide."}, "notes": ["The couplings are from the energies of collinear orders, with the relaxed crystal held. 16 runs were made, in cells of up to 28 atoms. The k-meshes have 18 to 36 points.", "The magnons are from linear spin-wave theory without anisotropy.", "The Curie–Weiss temperature is much rougher than an ordering temperature, and can have the wrong sign where couplings compete.", "A coupling's neighbours are the number of such pairs that an atom of its first site has, on average.", "With the same couplings, quantum spins S would have mean-field and Curie–Weiss temperatures (S + 1)/S times as large as these classical ones.", "With a U the couplings and magnons may still be too strong. Classical spins order too low, which can hide that in the temperature.", "The remaining notes are on the crystal's structure and ground state.", "In our tests on five chlorides and bromides, the gap in r²SCAN with a U was up to 1.5 eV too narrow.", "r²SCAN+U can choose the wrong magnetic order, or give one to a crystal that really has none."], "caution": "The crystal's structure or ground state is in some doubt; see the notes after the results.", "values": {"neel_temperature_K": 7.1, "mean_field_temperature_K": 21, "curie_weiss_temperature_K": -24, "model_keeps_the_order": true, "magnon_bandwidth_meV": 3.5, "fastest_magnon_speed_km_per_s": 2.0, "slowest_magnon_speed_km_per_s": 0.46, "mean_spins_with_what_they_induce_μB": {"V": 3.0}, "chief_couplings": [{"pair": "V–V", "distance_Å": 3.83, "neighbours": 2, "spins": "opposed", "J_meV": -2.67}, {"pair": "V–V", "distance_Å": 7.67, "neighbours": 2, "spins": "parallel", "J_meV": -0.17}, {"pair": "V–V", "distance_Å": 7.75, "neighbours": 8, "spins": "opposed", "J_meV": -0.07}, {"pair": "V–V", "distance_Å": 7.78, "neighbours": 2, "spins": "parallel", "J_meV": -0.04}]}, "structure": {"cell": {"a": 7.783, "b": 10.997, "c": 3.834}, "sites": [["Li", "4e", 0.25, 0.25, 0], ["V", "2c", 0.5, 0, 0.5], ["Br", "4g", 0.2622, 0, 0], ["Br", "4j", 0, 0.2584, 0.5]], "relaxed_in": "r²SCAN+U (U = 1 eV on V)", "starting_structure": "a calculated one, made by putting other elements into a structure from the Materials Project or the Crystallography Open Database and relaxing it with the learned potential PET-OMat"}, "ground_state": {"method": "r²SCAN+U", "program": "dft", "energy_above_hull_meV_per_atom": 3, "magnetic_order": "antiferromagnetic"}, "notes_on_the_results": {"notes": ["They are fitted to E = −Σ J e·e over pairs of unit vectors, so a positive J favours parallel spins. There are 5 couplings, out to 7.8 Å, which take in those of longer bonds. Of the couplings, 1 is too small to tell from none, and taken as none. The fit misses the energies by 0.03 meV per spin, where those energies span 5.9 meV per spin.", "All of one atom's couplings add up to: V +5.45 meV. In such a sum each counts as positive where it favours this order. In the model, parallel spins lie 5.9 meV per spin above this order, with the structure held.", "In the model this order is stable against every small turn, so no spiral, canting or other order lies lower.", "The remaining notes are on the crystal's structure and ground state.", "Learned potentials relaxed some other structures of this formula and put them higher, and DFT didn't calculate them, so one may still be lower."]}, "run_times": {"this_property": ["r²SCAN+U single point, 12 runs (spin-polarised): from 12 s (14 atoms, 36 k-points) to 30 s (28 atoms, 18 k-points) on 4 vCPUs (Intel Xeon), summing to 3.3 min.", "r²SCAN+U single point, 4 runs (28 atoms, spin-polarised): from 4 s (3×3×3 k-mesh) to 11 s (18 k-points) on 16 vCPUs, summing to 29 s.", "UppASD, classical Heisenberg Monte Carlo temperature scan with the model's ground state and spin waves (2 spins and 14 couplings per cell, supercells of some thousands of spins): 13 s on 16 vCPUs (Intel Xeon).", "Together these used 24 vCPU-minutes."]}}